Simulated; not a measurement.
{"formula": "InS", "space_group": "Pnnm", "property": "Raman spectrum", "method": {"name": "harmonic modes at Γ, from force constants, Born charges and Raman tensors by perturbation theory in r²SCAN, with Placzek's formula for a powder's areas at 532 nm and 300 K, off resonance", "program": "The DFT code, with our own scripts for the modes, their symmetries and their areas", "known_error": "In our tests on 40 insulators, half of 110 measured Raman lines were met within 1.4%, and nine in ten within 7%; the line of largest area was the one that is measured strongest in 8 of 10 crystals (whose spectra we took from memory), and no efficiency was set against a measured one."}, "notes": ["Strongest means of largest area. Widths aren't calculated, and a narrow line may stand taller.", "Only a few kinds of bond are examined in naming a mode's motion, so it may also stretch others.", "The remaining notes are on the crystal's structure and ground state.", "The gap in r²SCAN is typically 20 to 30% too narrow, by our tests."], "caution": "Some of these results are doubtful; see the notes after them.", "structure": {"cell": {"a": 4.706, "b": 10.657, "c": 3.964}, "sites": [["In", "4g", 0.124, 0.1194, 0], ["S", "4g", 0.042, 0.6552, 0]], "relaxed_in": "r²SCAN", "starting_structure": "a calculated one from the Materials Project"}, "values": {"lines_allowed_by_symmetry": 12, "strongest_line_cm-1": 146, "strongest_line_percent_of_area": 59, "strongest_line_efficiency_1e-9_per_cm_per_sr": 8800, "total_efficiency_1e-9_per_cm_per_sr": 15000, "lines": [{"frequency_cm-1": 41, "symmetry": "B2g", "area_percent_of_strongest": null, "kinetic_energy_and_motion": "In 81%, S 19%"}, {"frequency_cm-1": 58, "symmetry": "Ag", "area_percent_of_strongest": 11, "kinetic_energy_and_motion": "In 85%, S 15%"}, {"frequency_cm-1": 72, "symmetry": "B3g", "area_percent_of_strongest": 3, "kinetic_energy_and_motion": "In 92%"}, {"frequency_cm-1": 99, "symmetry": "B1g", "area_percent_of_strongest": "<1", "kinetic_energy_and_motion": "In 84%, S 16%"}, {"frequency_cm-1": 146, "symmetry": "Ag", "area_percent_of_strongest": 100, "kinetic_energy_and_motion": "S 56%, In 44%"}, {"frequency_cm-1": 155, "symmetry": "B1g", "area_percent_of_strongest": 7, "kinetic_energy_and_motion": "In 82%, S 18%"}, {"frequency_cm-1": 221, "symmetry": "Ag", "area_percent_of_strongest": 18, "kinetic_energy_and_motion": "In 64%, S 36%"}, {"frequency_cm-1": 227, "symmetry": "B2g", "area_percent_of_strongest": 2, "kinetic_energy_and_motion": "S 81%, In 19%; stretches In–S"}, {"frequency_cm-1": 246, "symmetry": "B1g", "area_percent_of_strongest": "<1", "kinetic_energy_and_motion": "S 86%"}, {"frequency_cm-1": 273, "symmetry": "B3g", "area_percent_of_strongest": "<1", "kinetic_energy_and_motion": "S 92%; stretches In–S"}, {"frequency_cm-1": 312, "symmetry": "Ag", "area_percent_of_strongest": 27, "kinetic_energy_and_motion": "S 93%; stretches In–S"}, {"frequency_cm-1": 338, "symmetry": "B1g", "area_percent_of_strongest": "<1", "kinetic_energy_and_motion": "S 79%, In 21%; stretches In–S"}], "optical_modes_by_where_symmetry_allows_them": {"Raman": "4Ag + 4B1g + 2B2g + 2B3g", "infrared": "B1u + 3B2u + 3B3u", "neither Raman nor infrared": "2Au"}, "mean_electronic_permittivity": 7.84}, "ground_state": {"method": "r²SCAN", "program": "dft", "energy_above_hull_meV_per_atom": 0, "magnetic_order": "none"}, "notes_on_the_results": {"notes": ["Its lines under 50 cm⁻¹ aren't counted among the strongest, in the shares or in the efficiencies. They lie close to the laser's own line, and their areas go nearly as the inverse square of an unsure frequency. As calculated, and in percent of the strongest line above 50 cm⁻¹, the area is 3 at 41 cm⁻¹.", "In the vibration at 146 cm⁻¹, with the largest move of an atom taken as 0.1 Å, the first-order changes of length include −0.02 to +0.04 Å for In–S (2.53 to 2.56 Å long, and changing most at 2.56) and +0.08 Å for In–In (2.80 Å long).", "With a least direct gap of only 2.12 eV in r²SCAN, the Raman strengths are rough, and in our test a gap of 1.2 eV gave ZnO the wrong strongest line. They grow fast as a gap narrows, so any error in the gap shows in them, and a laser of 2.33 eV that is near the real gap, or above it, gives other strengths, by resonance.", "A separate calculation of its harmonic spectrum, by frozen waves, found no imaginary mode at its own wavevectors.", "The remaining notes are on the crystal's structure and ground state.", "The crystal's relaxation began in space group P2_1/c with 8 atoms in the primitive cell, and ended within 0.03 Å of the higher symmetry of space group Pnnm."]}, "run_times": {"this_property": ["r²SCAN DFPT Γ-point phonons, permittivity and Born charges with their ground state (8 atoms, 80 k-points, further k-points of its own for the field's response): 24 s on 16 vCPUs (AMD EPYC).", "r²SCAN DFPT Raman tensors and χ⁽²⁾ with their ground state (8 atoms, 90 k-points, 288-point k-mesh for the density and further k-points of its own for the field's response): 2.6 min on 16 vCPUs (AMD EPYC).", "Together these used 49 vCPU-minutes."]}}